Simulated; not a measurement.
{"formula": "AuSb2Te", "space_group": "R-3m", "property": "Mössbauer parameters", "of": {"nucleus": "197Au"}, "method": {"name": "r²SCAN+rVV10", "program": "dft", "known_error": "Those of linear gold(I) were 11 to 38% too small, and those of square-planar gold(III) up to 1.9 mm/s off, most of all where the measured one is near zero."}, "notes": ["Spin–orbit coupling is left out, which can move the gradients at and beside Au, Sb and Te. In our tests it moved some heavy elements' by next to nothing, and Bi's in Bi₂Se₃ by over half.", "The line was fitted to shifts from −1.47 to +2.45 mm/s, so one outside that range may be further off."], "structure": {"cell": {"a": 4.167, "c": 20.933}, "sites": [["Au", "3a", 0, 0, 0], ["Sb", "6c", 0, 0, 0.264], ["Te", "3b", 0, 0, 0.5]], "relaxed_in": "r²SCAN+rVV10", "starting_structure": "a calculated one from the Alexandria database"}, "values": {"sites": {"Au": {"isomer_shift_mm_per_s": null, "quadrupole_splitting_mm_per_s": 0.67, "Vzz_1e21_V_per_m2": 6.34, "asymmetry": 0, "Vzz_axis": "along c"}}}, "ground_state": {"method": "r²SCAN+rVV10", "program": "dft", "energy_above_hull_meV_per_atom": 60, "magnetic_order": "none"}, "notes_on_the_results": {"notes": ["The parameters are for atoms at rest. Velocities are for the γ ray of 77.3 keV. The splitting has the sign of eQVzz, for the ground level's tabulated quadrupole moment Q of +547 mb (Stone, IAEA, INDC(NDS)-0833, 2021).", "At Au the isomer shift comes out as +3.87 mm/s.", "By Löwdin's projections in the DFT code, Au's d orbitals hold 9.58 electrons, and dxy + dx²−y² − (dxz + dyz)/2 − dz² is −0.02, with z along the axis of Vzz. These counts move charge from anions to cations, so they compare only between sites with like neighbours, and to about 0.03 electron. A positive imbalance makes Vzz more positive, but uneven p orbitals, which aren't counted, often outweigh it.", "The isomer shift is against a source in Pt, from the density at the nucleus by a straight line that is fitted to the measured shifts of 12 sites. It misses those by nearly a fifth of their range, so the shift isn't given as a value.", "The remaining notes are on the crystal's structure and ground state.", "The crystal's relaxation began in space group C2/m with 4 atoms in the primitive cell, and ended within 0.03 Å of the higher symmetry of space group R-3m."]}, "run_times": {"this_property": ["r²SCAN+rVV10 single point with electric field gradients (4 atoms, 10,800 k-points): 74 s on 4 vCPUs (Intel Xeon).", "r²SCAN+rVV10 single point with electric field gradients on a coarser k-mesh as a check (4 atoms, 4,000 k-points): 84 s on 4 vCPUs (Intel Xeon).", "r²SCAN+rVV10 single point (4 atoms, 2,048 k-points): 28 s on 4 vCPUs (AMD EPYC).", "Together these used 12 vCPU-minutes."]}}